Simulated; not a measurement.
{"formula": "TiZn5", "space_group": "Cmmm", "property": "orbital make-up of the electronic states", "method": {"name": "r²SCAN, with Löwdin's projections of the states", "program": "our DFT code", "known_error": "In our tests on 61 crystals, our DFT code and VASP agreed within 0.05 eV on a centre and 1 point on a share nine times in ten, but another choice of orbitals often changes a share by 10 to 60% of itself, and typically moves a centre by 0.1 eV, or by 0.3 for an early metal's d and 0.7 for a metal's p."}, "notes": ["Our DFT code projects the states on free atoms' orbitals, made orthogonal by Löwdin's method, and our own script averages over energy, so counts and shares are approximate.", "A shell's centre is the mean energy of the middle 80% of its filled states, over all its element's atoms, and its marks are the means around their 10% and 90% points. Its count includes its share of the bonds, so a formally empty shell has one too.", "In our tests against measurement (in arXiv:1505.05245 and arXiv:2007.11150), r²SCAN put the d states of Zn and Cd 1.6 to 3.2 eV too high.", "Energies are from the Fermi level, and states are counted down to −17 eV. A shell may have gaps between its marks, so its centre is a mean and needn't be a level. Weight in a distant band can pull a mark far out, and the centre too.", "Densities of states are of both spins, and are converged to about 5%, except beside narrow peaks and in dips. Those at the Fermi level are averaged over about 0.1 eV, so beside a steep edge they take in its tail.", "The rest of the states lies in shells that aren't named, such as most elements' outer s, or in no orbital, as between the atoms. Most metals' empty p shells aren't projected on, so their neighbours' counts and shares take in part of that weight."], "caution": "The crystal's structure or ground state is in some doubt; see the notes after the results.", "structure": {"cell": {"a": 3.903, "b": 11.154, "c": 3.98}, "sites": [["Ti", "2a", 0, 0, 0], ["Zn", "2c", 0.5, 0, 0.5], ["Zn", "4i", 0, 0.325, 0], ["Zn", "4j", 0, 0.1627, 0.5]], "relaxed_in": "r²SCAN", "starting_structure": "a calculated one from the Alexandria database"}, "values": {"filled_shells": {"Ti 3d": {"electrons_per_atom": 3.5, "centre_eV": -1.36, "lower_mark_eV": -5.0, "upper_mark_eV": -0.2}, "Zn 3d": {"electrons_per_atom": 10.0, "centre_eV": -7.56, "lower_mark_eV": -8.2, "upper_mark_eV": -7.0}}, "states_at_the_fermi_level_per_eV_per_atom": 0.38, "mean_states_per_eV_per_atom_in_ranges_from_the_fermi_level": {"−1.5 to 0 eV": 0.49, "−0.3 to 0 eV": 0.44, "0 to 0.3 eV": 0.33, "0 to 1.5 eV": 0.36}, "shares_at_the_fermi_level_percent": {"Ti 3d": 65, "Zn 3d": 2, "the rest": 32}, "states_at_the_fermi_level_per_eV_per_atom_of_its_element": {"Ti 3d": 1.5, "Zn 3d": 0.011}}, "ground_state": {"method": "r²SCAN", "program": "our DFT code", "energy_above_hull_meV_per_atom": 16, "magnetic_order": "antiferromagnetic"}, "notes_on_the_results": {"notes": ["Within 1.5 eV of the Fermi level the density of states, per eV and atom and averaged over about 0.1 eV, is highest (0.56) at −0.65 eV. Within 1.5 eV of the Fermi level it is lowest (0.29) at +0.30 eV.", "The remaining notes are on the crystal's structure and ground state.", "Only some starts reach its moments, and DFT often gives such a metal moments that the real one lacks, so this one's may not be real."]}, "run_times": {"this_property": ["Our DFT code, r²SCAN single point with density of states (12 atoms, 10×10×10 k-mesh, 18×18×18 k-mesh for the density of states, spin-polarised): 95 s on 16 vCPUs (AMD EPYC)."]}}